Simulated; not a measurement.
{"formula": "RbFeCoAs2", "space_group": "I-4m2", "property": "magnetic ground state among collinear orders", "method": {"name": "r²SCAN", "program": "dft", "known_error": "On metals of V to Ni other than oxides and halides in our tests, it told rightly whether a magnet has a net moment or is an antiferromagnet in 82 of 96, made strong magnets' net moments 14% too large on average, and gave moments to 13 of 22 that have no magnetic order. Its competing phases and elements may have used any of our builds. Put on one zero, their energies agreed within 0.13 meV per atom in nine of ten, but about one magnetic run in fifty ended in another state."}, "notes": ["The moments are spins alone, and a site's is that within a sphere whose radius is about 0.4 of its atom's shortest bond.", "r²SCAN puts the magnetic metals Cr, Fe and Co too low in energy beside many of their compounds, so one that has been made can seem unstable, most of all where that element is among its competing phases.", "Plain r²SCAN's moments in the antiferromagnetic metals that we tested were about right where the measured ones are large, but 1 to 2 μB too high where those are about 2 μB or less. Plain r²SCAN also gives moments, small or large, to many metals that have no magnetic order."], "caution": "Some of these results are doubtful; see the notes after them.", "values": {"magnetic_order": "antiferromagnetic", "kind_of_order_is_decided_in_this_method": true, "net_moment_μB_per_formula_unit": 0.0, "site_moments_μB": {"Fe": [2.69, -2.69], "Co": [1.72, -1.72]}, "list_of_orders": [{"order": "spins opposed in half of the Co–Fe pairs at 2.75 Å, all of the Fe–Fe pairs at 3.89 Å, all of the Co–Co pairs at 3.89 Å and half of the Co–Fe pairs at 7.18 Å", "energy_meV_per_magnetic_atom": -61}, {"order": "spins opposed in half of the Co–Fe pairs at 2.75 Å, all of the Fe–Fe pairs at 3.89 Å, all of the Co–Co pairs at 3.89 Å and all of the Co–Fe pairs at 7.18 Å", "energy_meV_per_magnetic_atom": -61}, {"order": "the ground state's order (spins opposed in half of the Co–Fe pairs at 2.75 Å, all of the Fe–Fe pairs at 3.89 Å, all of the Co–Co pairs at 3.89 Å and none of the Co–Fe pairs at 7.18 Å)", "energy_meV_per_magnetic_atom": -61}, {"order": "Co opposed to Fe (spins opposed in all of the Co–Fe pairs at 2.75 Å, none of the Fe–Fe pairs at 3.89 Å, none of the Co–Co pairs at 3.89 Å and all of the Co–Fe pairs at 7.18 Å)", "energy_meV_per_magnetic_atom": 0}]}, "structure": {"cell": {"a": 3.959, "c": 14.078}, "sites": [["Rb", "2a", 0, 0, 0], ["Fe", "2c", 0, 0.5, 0.25], ["Co", "2d", 0, 0.5, 0.75], ["As", "4e", 0, 0, 0.3426]], "relaxed_in": "r²SCAN", "starting_structure": "a calculated one from the Open Quantum Materials Database"}, "ground_state": {"method": "r²SCAN", "program": "dft", "energy_above_hull_meV_per_atom": 27}, "notes_on_the_results": {"notes": ["By their coarse meshes of k-points, the list's energies can be several meV off.", "Spins are opposed in half of the Co–Fe pairs at 2.80 Å and in all of the Co–Co pairs at 3.96 Å. The spins form alternating (110) layers, 2.8 Å apart.", "This is the lowest state found from 11 collinear starts. The list's distances and energies, per Fe or Co atom, are from rougher runs with fewer k-points, on the structure relaxed from parallel spins. With the two compared states relaxed and with the full k-points, this state lies 69 meV per Fe or Co atom below the state that parallel spins led to. The order that is lowest in the list has no final run to set against this one, so the pattern of the opposed spins is in doubt. Some spins of a parallel start turned over by themselves, so there is no relaxed parallel state to compare with. The list leaves out further states, from +2.0 up.", "In its magnetic order, a distortion strains the crystal by up to 0.6%, which is averaged out in the structure that is given.", "The ground state's bands, in r²SCAN, touch or overlap only slightly, and that functional can close a real gap."]}}